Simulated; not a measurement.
{"fragment": "H", "formula": "H", "covered_by": "N*, 6 in the cell, or 6.2 a nm²", "face": "CsCl-type RuSi(110)", "about": "Part of a network of reactions for the thermal atomic layer deposition of RuSi on itself. The slab was cut from the crystal at rev-vdW-DF2's lattice (a = 2.931 Å), and is 6.3 Å thick, with its lowest 50% of atoms held and Ru and Si outermost. In rev-vdW-DF2 it had the lowest surface energy of 8 endings of 5 low-index faces that aren't polar, each in its smallest cell, at chemical potentials midway between those of the film's equilibria with its two neighbouring solids. In rev-vdW-DF2's tests of this slab with Cl, CO and an adatom, a finer k-mesh than the energies' moved an energy of adsorption by up to 0.03 eV (1.5%), a wider cell (where the site was the same) by 0.02 eV (1.1%), and more held layers by 0.04 eV (2.2%), where the percentages are of those energies' mean size. The film is taken to be this form of the crystal, though it may grow in another, or be amorphous.", "method": "Plane-wave PAW DFT in our DFT code. rev-vdW-DF2 made the structures and vibrations, from starts that learned potentials proposed, and r²SCAN+rVV10, optB88-vdW and RPBE are single points on those structures. optB88-vdW is close kin to rev-vdW-DF2, so their agreement shows little. RPBE has no dispersion, so it binds large fragments too weakly, to the slab and to each other. A star marks what is adsorbed. Energies are electronic, with no zero-point energy unless they say so. PET-MAD ran with D3 dispersion. The slab is Ru32Si32, with its lowest 32 atoms held, in a cell of 0.97 nm² by 20 Å, with a dipole correction. Its k-mesh is 2×2 shifted for structures and 3×3 for energies, which are extrapolated from a Gaussian smearing of 0.2 eV. Each energy had a search for lower electronic states. rev-vdW-DF2's also tested for a magnet, and the other methods have spin only where it found one. In a bond or a structure the slab's atoms are marked (s) and the layer's (l), and z is from the slab's highest atom under the layer alone. Atoms count as bonded within 1.22 times the sum of their covalent radii plus 0.1 Å, and hollows of different stacking aren't told apart. Wavenumbers are with the slab held still, so by the reduced mass the stretch of a bond to one of its atoms is too low, by up to about half where that atom is much the lighter. The layer is held still too, so the stretch of a heavy atom's bond to one of its light atoms can be several times too low. The layer's copies are spectators, and whatever the equation names is added to them. Every structure has that same count, which stay whole on the slab but are arranged anew, and its energy is taken against the layer alone, as its own search arranged it, which needn't be the lowest way. What is added can squeeze the spectators into the rest of a small cell, which can cost more than on a wide face at this coverage. Only a metal atom that is added, bare or in a complex, may bond to spectators, and not if one of its ligands is their like. Any other bond to one counts as another species, and so as another step. Whether such a layer would form, or last at a process's temperature, isn't tested here.", "the_layer_alone_in_rev-vdW-DF2": {"copies_by_their_bonds": {"N to 1 Ru and 2 Si": 3, "N to 2 Ru and 1 Si": 2, "N to 2 Ru and 2 Si": 1}, "it_rebuilds_the_face": "It moves atoms of the slab by up to about 0.9 Å."}, "known_errors": ["Against 9 binding energies of H, O and small molecules on Ru, Rh and Ir, derived from measurements, the mean absolute error was 0.33 eV (29% of the mean size) in rev-vdW-DF2, 0.49 (43%) in r²SCAN+rVV10, 0.33 (29%) in optB88-vdW and 0.29 (25%) in RPBE. In rev-vdW-DF2, all of them were too strong. RPBE's error is mostly that of NH₃ and two alkanes, which it binds too weakly or not at all. In rev-vdW-DF2, 7 differences between them of over 0.2 eV (0.61 on average) were 25% off, and 100% had the right sign. So rev-vdW-DF2 missed our pass mark (0.2 eV and 25%, with differences under 50% off and 85% right in sign). Trends between faces are barely tested. No measured case had a halogen, a precursor or a large ligand, or was on Mo or a compound.", "That check is of clean faces. Among spectators only two values were checked, water's binding among O on Ru and CO's barrier to burning among O on Rh (with 0.44 of a layer, against the measured 0.5), and the mean absolute error was 0.18 eV (20% of the mean size) in rev-vdW-DF2, 0.33 (37%) in r²SCAN+rVV10, 0.18 (21%) in optB88-vdW and 0.27 (30%) in RPBE. These are too few for a pass.", "A lower arrangement may exist. A fragment that is no step's reactant has seldom had such a start.", "Of 161 random states and tops on covered faces, a search twice as long from another seed found one lower by over 0.1 eV for 29 (18%), by 1.12 eV at most, and only a higher one for 25. It found one for 1 of the 2 that had none.", "In 14 random cases with no spin in the narrower cells, VASP's r²SCAN+rVV10 gave the saddles' heights over their two ends within 0.008 eV of this program's on average (1.0% of their mean size), and 0.04 eV at worst."], "search": "The learned potential PET-MAD relaxed 128 starts, and then 64 changes to the lowest. Some were set aside, as it bonded to a spectator (5 starts). Another learned potential relaxed the lowest again. DFT relaxed 5 of the proposed structures.", "reaction": "0.5 H2(g) → H*", "its_energy_eV": {"covered": {"rev-vdW-DF2": -0.14, "r²SCAN+rVV10": -0.23, "optB88-vdW": -0.1, "RPBE": -0.01, "range": "0.22 eV, 183% of their mean size (0.13 eV without RPBE)", "signs": "too near zero to tell"}, "clean": {"rev-vdW-DF2": -0.22, "r²SCAN+rVV10": -0.28, "optB88-vdW": -0.19, "RPBE": -0.09}}, "rise_from_the_clean_face_eV": {"rev-vdW-DF2": 0.08, "r²SCAN+rVV10": 0.05, "optB88-vdW": 0.09, "RPBE": 0.08, "range": "0.04 eV, of values near zero (0.04 eV without RPBE)", "signs": "agree"}, "in_rev-vdW-DF2": {"bonded": "H to 1 Ru", "bonded_on_the_clean_face": "H to 1 Ru", "bonds_to_the_slab_Å": {"H1–Ru(s)": [1.65]}, "bader_charge_e": -0.13, "work_function_eV": {"the_layer_alone": 5.84, "with_it": 5.85}, "wavenumbers_cm-1": "434 564 1813", "to_the_nearest_spectators_Å": ["H1–N(l) 2.73", "H1–N(l) 3.06", "H1–N(l) 3.06"], "structure_Å": "H1 0.00 0.00 0.54; Ru(s) -0.57 0.40 -0.96; N(l) -2.21 1.57 0.21; N(l) 1.29 -2.72 0.00; N(l) 3.00 -0.31 0.01"}, "notes_on_the_results": {"doubts": ["H*, with the layer, moves an atom of the slab by about 0.92 Å, so it doesn't simply lie on the face as that was cut."]}, "run_times": ["a search for a fragment's layers with the learned potential PET-MAD (84 atoms): 2,569 s on 16 vCPUs (AMD EPYC).", "anneals by molecular dynamics, and relaxations with a learned potential, and not DFT (70 atoms): 101 s on one shared H100.", "relaxations with a learned potential, and not DFT, 2 runs (70 to 71 atoms): 1 to 2 s each on one shared H100.", "rev-vdW-DF2 relaxation of a slab in our DFT code, 9 runs (70 to 71 atoms): 55 to 348 s each on 16 vCPUs (AMD EPYC, Intel Xeon).", "rev-vdW-DF2 single point on a slab in our DFT code, with a search for lower electronic states, 4 runs (70 to 71 atoms): 26 to 770 s each on 16 vCPUs (AMD EPYC, Intel Xeon).", "a search for a fragment's poses with the learned potential PET-MAD (65 atoms): 61 s on 16 vCPUs (AMD EPYC).", "a search for a fragment's poses among spectators with the learned potential PET-MAD (71 atoms): 287 s on 16 vCPUs (AMD EPYC).", "r²SCAN+rVV10 single point on a slab in our DFT code, with a search for lower electronic states, 2 runs (70 to 71 atoms): 96 to 142 s each on 16 vCPUs (Intel Xeon).", "optB88-vdW single point on a slab in our DFT code, with a search for lower electronic states, 2 runs (70 to 71 atoms): 35 to 60 s each on 16 vCPUs (Intel Xeon).", "RPBE single point on a slab in our DFT code, with a search for lower electronic states, 2 runs (70 to 71 atoms): 22 s each on 16 vCPUs (AMD EPYC).", "rev-vdW-DF2 force constants of an adsorbate by finite differences in our DFT code (71 atoms): 98 s on 16 vCPUs (Intel Xeon)."]}